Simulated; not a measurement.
{"formula": "AgAu2Zn2", "space_group": "P4/mbm", "property": "relaxed structure and formation energy", "method": {"name": "r²SCAN", "program": "dft", "known_error": "On alloys and other crystals with few anions or none in our tests, it missed measured formation enthalpies by 0.05 eV per atom and volumes by 1.5% on average. Its competing phases and elements may have used any of our builds. Put on one zero, their energies agreed within 0.13 meV per atom in nine of ten, but about one magnetic run in fifty ended in another state."}, "notes": ["A learned potential took the relaxation's first steps, and DFT finished it. No distortion of lower symmetry was looked for, except any that an order of spins or orbitals brings, so the crystal may be unstable against one.", "The values with spin–orbit coupling rest on a further run, with no atom moved. All the others leave it out.", "The hull is built from a list of measured and predicted phases of these elements, in the same method. Most of those were relaxed by a learned potential and then loosely by DFT, which in a few left the potential's cell as it was.", "In our tests the cohesive energies of 22 transition metals missed by 0.4 eV per atom on average, and a compound carries its elements' errors in proportion.", "The states at the Fermi level are averaged over about 0.1 eV.", "The formation energy is relative to fcc Ag, fcc Au and hcp Zn."], "values": {"formation_energy_eV_per_atom": -0.17, "energy_above_hull_meV_per_atom": 24, "cohesive_energy_eV_per_atom": 2.7, "band_gap_eV": 0.0, "states_at_fermi_level_per_eV_per_atom": 0.24, "unenhanced_sommerfeld_coefficient_mJ_per_K2_per_mol_of_atoms": 0.57, "density_g_per_cm3": 12.84, "volume_Å3_per_atom": 16.36, "magnetic_order": "none", "formation_energy_with_spin_orbit_eV_per_atom": -0.176, "band_gap_with_spin_orbit_eV": 0.0, "states_at_fermi_level_with_spin_orbit_per_eV_per_atom": 0.25, "dimensions_of_bonding": 3, "is_polar": false, "nearest_neighbours_Å": {"Au–Zn": 2.59, "Ag–Zn": 2.91}, "neighbours": {"Ag": "4 Zn at 2.91 Å, 2 Ag at 2.97 Å and 8 Au at 3.14 Å", "Au": "6 Zn (2 at 2.59 and 4 at 2.67 Å), 2 Au at 2.97 Å and 4 Ag at 3.14 Å", "Zn": "6 Au (2 at 2.59 and 4 at 2.67 Å), 3 Zn (1 at 2.74 and 2 at 2.97 Å) and 2 Ag at 2.91 Å"}, "lowest_mixture_of_other_formulas": [{"formula": "AgAuZn", "space_group": "P6_3/mmc", "share_of_atoms": 0.6, "formation_energy_eV_per_atom": -0.169, "structure_is_by_analogy": true}, {"formula": "AuZn", "space_group": "P2_13", "share_of_atoms": 0.4, "formation_energy_eV_per_atom": -0.232, "structure_is_by_analogy": true}], "energy_above_that_mixture_meV_per_atom": 24}, "structure": {"cell": {"a": 7.421, "c": 2.971}, "sites": [["Ag", "2a", 0, 0, 0], ["Au", "4h", 0.1671, 0.6671, 0.5], ["Zn", "4g", 0.3695, 0.8695, 0]], "relaxed_in": "r²SCAN", "before_relaxation": {"source": "a calculated one from the Alexandria database", "space_group": "P4/mbm", "cell": {"a": 7.319, "c": 3.162}, "sites": [["Ag", "2a", 0, 0, 0], ["Au", "4h", 0.1627, 0.6627, 0.5], ["Zn", "4g", 0.3651, 0.8651, 0]]}}, "notes_on_the_results": {"notes": ["The AuZn in the mixture lies 10 meV per atom below a measured form, which is in space group Pm-3m (COD 1510322).", "Another structure of this formula, one from Alexandria in space group C2/m, lies 2 meV per atom above the crystal, which counts as a tie, and its volume is about 2% smaller.", "No lower state came from starting with parallel spins."]}, "run_times": {"relaxation_and_ground_state": ["The learned potential PET-MAD, first guess at the structure, which DFT may not use (10 atoms): 11 s on 4 vCPUs (Intel Xeon).", "r²SCAN single point, 5 runs (10 atoms): from 11 s (192 k-points, light settings) to 25 s (550 k-points) on 4 vCPUs (Intel Xeon), summing to 86 s.", "r²SCAN relaxation (10 atoms, 216 k-points, 5 steps): 26 s on 4 vCPUs (Intel Xeon).", "r²SCAN single point with band energies (10 atoms, 256 k-points, bands at 158 k-points): 14 s on 16 vCPUs (Intel Xeon).", "r²SCAN single point with density of states (10 atoms, 108 k-points, 864-point k-mesh for the density of states): 25 s on 4 vCPUs (Intel Xeon).", "r²SCAN+SOC single point with density of states (10 atoms, 108 k-points, 864-point k-mesh for the density of states): 25 s on 16 vCPUs (Intel Xeon).", "Together these used 20 vCPU-minutes."]}}